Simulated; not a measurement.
{"formula": "ZrTiRu", "space_group": "Imma", "property": "optical response and colour of a metal", "method": {"name": "r²SCAN", "program": "dft", "known_error": "In our tests on 21 metals, its reflectance near 633 nm missed the measured one by 4 percentage points in the median, but by 19 to 28 in copper, TiN and AuAl₂, and in an earlier test by 38 in VN."}, "notes": ["The spectrum is that of independent particles, without local fields or spin–orbit coupling. The free electrons' damping isn't calculated, but taken as 0.1 eV. The transitions between bands are smeared by 0.1 eV, and their lifetimes, which would smooth peaks and dips, are left out.", "A reflectance is a flat surface's at normal incidence, and the colour is that of its mirror reflection in daylight. They and ε are means over polarisations. The film is free-standing and has that mean ε, and the sunlight is AM1.5G. The sphere is far smaller than the wavelength, and a value for a range is a mean over photon energy.", "The lowest plasmon is taken as the first energy at which ε₁ rises through zero with an ε₂ under 2, or under 5 if that zero is sharp. The strongest peak of energy loss can lie far higher. Over 8 eV ε₁ often grazes zero, so the plasmon can be many eV wide, and another zero could have counted. Its energy hasn't been tested against measurement."], "structure": {"cell": {"a": 5.483, "b": 5.494, "c": 6.946}, "sites": [["Zr", "4e", 0, 0.25, 0.6362], ["Ti", "4c", 0.25, 0.25, 0.25], ["Ru", "4a", 0, 0, 0]], "relaxed_in": "r²SCAN", "starting_structure": "a calculated one from the Alexandria database"}, "values": {"unscreened_plasma_energy_of_free_electrons_eV": 3.09, "least_unscreened_plasma_energy_over_polarisations_eV": 2.75, "polarisation_of_plasmon_and_onset": "along b", "lowest_plasmon_eV": 9.29, "interband_onset_eV": null, "reflectance_percent": {"450 nm": 57, "550 nm": 57, "633 nm": 58, "650 nm": 58}, "permittivity_at_633_nm": {"ε1": 1.4, "ε2": 27}, "interband_ε2": {"0.5 eV": 64, "0.75 eV": 59, "1 eV": 51, "1.25 eV": 45, "1.5 eV": 37, "2 eV": 26, "3 eV": 21, "5 eV": 12}, "colour_CIELAB": {"L*": 80, "a*": 1, "b*": -1, "C*": 1}, "sunlight_absorbed_by_an_opaque_piece_percent": 39, "daylight_through_a_10_nm_film_percent": 17, "width_of_hyperbolic_range_eV": 0.0, "absorption_of_a_small_sphere_in_water_um2_per_um3": {"400 to 700 nm": 11, "700 to 1350 nm": 3.6}, "mean_interband_ε2_from_800_to_2500_nm": 51}, "ground_state": {"method": "r²SCAN", "program": "dft", "energy_above_hull_meV_per_atom": 67, "magnetic_order": "none"}, "notes_on_the_results": {"notes": ["The free electrons' plasma energy is 3.09 eV (2.8 along a, 3.3 along b and 3.2 along c). The plasmon is given for light polarised along b, where the crystal conducts best. That polarisation's ε₁ first rises through zero at 0.65 eV, but with an ε₂ of 69 that is too damped to count as a plasmon. The lowest zero that is sharp, or has little loss, is the plasmon at 9.29 eV.", "For light polarised along b, the ε₂ of the transitions between bands is already over 1 at 0.3 eV, the lowest energy that is looked at, so no onset is given. A clear window, in which it stays under 1 just above the plasmon, is looked for only where the plasmon lies under 5 eV.", "At 633 nm, by axis, ε is 7.8 + 23i along a, −4.3 + 22i along b and 0.59 + 35i along c. Depending on the polarisation, it reflects 52% along a, 59% along b and 62% along c, a contrast of 10 points.", "The absorption of a small sphere of it in water has no strong, clear peak between 0.5 and 5 eV, but rises to 42 μm² per μm³ by 5 eV. The sphere's plasmon needs ε₁ near −3.5 and a small ε₂.", "From 1.31 eV to 2.50 eV, ε₁ is negative for one polarisation and positive for another, and that is the widest of several such stretches. But to count as hyperbolic it has to be larger in size than ε₂ in both, and no such range is 0.05 eV wide. Within that stretch it comes nearest at 1.86 eV, where ε is 5.8 + 23i along a, −6.4 + 24i along b and 3.4 + 37i along c."]}, "run_times": {"this_property": ["r²SCAN single point with independent-particle optics (6 atoms, 576 k-points, 288-point k-mesh for the optics, 104 bands, k·p interpolation between the k-points): 67 s on 4 vCPUs (AMD EPYC)."]}}